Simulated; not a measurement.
{"formula": "Ba2CaOsO6", "space_group": "Fm-3m", "property": "surface energy and work function", "of": {"face": "(1 1 0)", "termination": "2 O, with Ba2CaOsO2 at 1.36 Å beneath it as cut"}, "method": {"name": "r²SCAN on a slab", "program": "dft", "known_error": "In our r²SCAN tests on four faces of Fe and Ni, work functions were 0.25 to 1.0 eV too low, and Fe's mean surface energy matched measurement; other magnets' are untested."}, "notes": ["The slab was started in the crystal's magnetic order, and no other was tried at the face.", "The surface stress is rough: in our test on one face of a metal, it went from 0.8 to 1.9 N/m with the mesh and the thickness.", "The moments are sizes, for each element's outermost atoms, however deep those lie. Each is within a sphere whose radius is about 0.4 of its atom's shortest bond, so a change in that bond at the face changes the value by that alone.", "The cut breaks 24.3 Ba–O (2.96 Å) and 8.1 Ca–O (2.26 Å) bonds per nm², for the two new faces together.", "The slab is bare and stoichiometric. A learned potential (PET-OMat) chose its cut and starting positions, from which r²SCAN relaxed it. A reconstruction may have been missed, and no other thickness was tried.", "The values leave out spin–orbit coupling.", "The remaining notes are on the crystal's structure and ground state.", "Without a U, r²SCAN can turn an insulating oxide or halide with moments into a metal.", "The magnetic orders were compared without spin–orbit coupling, which is strong on Os, and can change which is lowest.", "r²SCAN can give a metal moments that are too large, or that the real one lacks, and can choose the wrong order."], "caution": "Some of these results are doubtful; see the notes after them.", "values": {"surface_energy_J_per_m2": 1.0, "work_function_eV": 3.6, "tensile_surface_stress_averaged_over_directions_N_per_m": 0.1, "outer_atoms_move_out_from_slab_middle_A": {"O": -0.22}, "moment_within_spheres_of_topmost_atoms_μB": {"Os": 0.51}, "their_moment_within_spheres_in_the_crystal_μB": {"Os": 0.9}}, "structure": {"cell": {"a": 8.365}, "sites": [["Ba", "8c", 0.25, 0.25, 0.25], ["Ca", "4a", 0, 0, 0], ["Os", "4b", 0.5, 0.5, 0.5], ["O", "24e", 0.2705, 0, 0]], "relaxed_in": "r²SCAN", "starting_structure": "a measured one from the Crystallography Open Database", "slab": {"atoms": 40, "thickness_A": 11.8, "surface_cell": {"a": 5.91, "b": 8.36, "gamma": 90.0}}}, "ground_state": {"method": "r²SCAN", "program": "dft", "energy_above_hull_meV_per_atom": 0, "magnetic_order": "ferromagnetic", "kind_of_order_is_decided_in_this_method": false}, "notes_on_the_results": {"notes": ["Those differ slightly, which adds to the error of any difference between the runs, and can by itself fail a check.", "The remaining notes are on the crystal's structure and ground state.", "The magnetic order is undecided, since the lowest states are too close to rank with confidence.", "The Os ions lie on a symmetry axis and, by a rough count from the net moment, may have their d level partly filled. Uniform strains that split it led to no clearly lower state, but no run started from a Jahn–Teller distortion that alternates from ion to ion. So r²SCAN could have missed a gap that needs such a distortion, or an order of the orbitals or charges."]}, "run_times": {"this_property": ["The learned potential PET-OMat, first guess at the structure, which DFT may not use (10 atoms): 9 s on 4 vCPUs (AMD EPYC).", "The learned potential PET-OMat, screening and relaxations of candidate slabs, 3 runs (at most 96 atoms): from 59 s (1 face) to 3.0 min (7 faces) on 16 vCPUs (AMD EPYC), summing to 6.3 min.", "r²SCAN relaxation in a fixed cell, 4 runs (spin-polarised, cell with vacuum): from 33 s (30 atoms, 49 k-points, 4 steps) to 4.4 min (60 atoms, 28 k-points, 6 steps) on 16 vCPUs, summing to 8.8 min.", "r²SCAN single point, 9 runs (spin-polarised): from 26 s (10 atoms, 1,400 k-points) to 3.2 min (60 atoms, 60 k-points, cell with vacuum) on 16 vCPUs, summing to 14 min.", "r²SCAN relaxation in a fixed cell (30 atoms, 49 k-points, spin-polarised, cell with vacuum, 6 steps): 4.6 min on 16 vCPUs (AMD EPYC).", "r²SCAN single point (30 atoms, 100 k-points, spin-polarised, cell with vacuum): 3.4 min on 16 vCPUs (AMD EPYC).", "Together these used 10 vCPU-hours.", "These runs were for 5 cuts of its faces together."]}}